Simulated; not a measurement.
{"formula": "BaPd2SnSb", "space_group": "P4/nmm", "property": "electric field gradients and quadrupole couplings", "method": {"name": "r²SCAN", "program": "our DFT code", "known_error": "In our tests on 74 crystals, 83 quadrupole couplings of various elements lay typically 10% from the measured ones, and within 25% four times in five, though small ones can be far off."}, "notes": ["The gradients are for atoms at rest. Vzz is the tensor's principal value of largest size. A coupling is the size of eQVzz/h, for the isotope's tabulated quadrupole moment Q (Stone, IAEA, INDC(NDS)-0833, 2021). A site's number counts its element's sites in the structure's order.", "Spin–orbit coupling is left out, which can move the gradients at and beside Sn and Sb. In our tests it moved some heavy elements' by next to nothing, and Bi's in Bi₂Se₃ by over half."], "caution": "Some of these results are doubtful; see the notes after them.", "values": {"sites": {"Ba": {"Vzz_1e21_V_per_m2": 2.26, "asymmetry": 0.0, "isotope": "137Ba", "quadrupole_coupling_size_MHz": 12.9, "highest_NQR_line_MHz": 6.46}, "Pd1": {"Vzz_1e21_V_per_m2": 2.27, "asymmetry": 0.0, "isotope": "105Pd", "quadrupole_coupling_size_MHz": 36.2, "highest_NQR_line_MHz": 10.9}, "Pd2": {"Vzz_1e21_V_per_m2": -1.56, "asymmetry": 0.0, "isotope": "105Pd", "quadrupole_coupling_size_MHz": 24.8, "highest_NQR_line_MHz": 7.45}, "Sn": {"Vzz_1e21_V_per_m2": -13.4, "asymmetry": 0.0}, "Sb": {"Vzz_1e21_V_per_m2": 6.13, "asymmetry": 0.0, "Vzz_axis": "along c (towards a neighbouring Pd)", "isotope": "121Sb", "quadrupole_coupling_size_MHz": 80.4, "highest_NQR_line_MHz": 24.1}}}, "structure": {"origin_choice": 2, "cell": {"a": 4.712, "c": 10.969}, "sites": [["Ba", "2c", 0.25, 0.25, 0.2434], ["Pd", "2a", 0.75, 0.25, 0], ["Pd", "2c", 0.25, 0.25, 0.6275], ["Sn", "2b", 0.75, 0.25, 0.5], ["Sb", "2c", 0.25, 0.25, 0.8767]], "relaxed_in": "r²SCAN", "starting_structure": "a calculated one from the Open Quantum Materials Database"}, "ground_state": {"method": "r²SCAN", "program": "our DFT code", "energy_above_hull_meV_per_atom": 0, "magnetic_order": "none"}, "notes_on_the_results": {"notes": ["By Löwdin's projections, Sb's p orbital along the axis of Vzz holds 1.13 electrons, and the two across it 1.19 each on average. These counts move charge from anions to cations, so they compare only between sites with like neighbours, and to about 0.03 electron. In our tests an imbalance of under 0.2 electron followed the gradient poorly.", "The gradient at Pd1 and Pd2 is what is left of large parts that cancel. In our repeats of gradients over 0.3 × 10²¹ V/m² that passed our other checks, our DFT code's and VASP's sizes differed by over a quarter at 3 of 36 sites of Pd and 12 of 55 of Pt.", "At Ba, Pd1, Pd2 and Sn, a coarser mesh of k-points may change the gradient by up to a quarter, or by 0.04 × 10²¹ V/m² where it is small."]}, "run_times": {"this_property": ["Our DFT code, r²SCAN single point with electric field gradients, 2 runs (10 atoms): 9 s (768 k-points) and 21 s (1,620 k-points) on 16 vCPUs (AMD EPYC).", "Our DFT code, r²SCAN single point (10 atoms, 384 k-points): 32 s on 4 vCPUs (AMD EPYC).", "Together these used 10 vCPU-minutes."]}}